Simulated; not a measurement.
{"formula": "Cs2AgCdF6", "space_group": "I4/mmm", "property": "refractive index and optical absorption", "method": {"name": "r²SCAN by independent particles, moved to HSE06's gap, without excitons, local fields, phonons or spin–orbit coupling", "program": "dft", "known_error": "We have no test on magnets, and in our tests on 54 other crystals with direct gaps over 1.2 eV, it missed the refractive index measured below the gap by 3% on average."}, "notes": ["The onsets share the error of HSE06's gap. We have no test on such magnets, and in our tests on 44 magnetic insulators of 3d metals HSE06 missed the measured gap by 0.7 eV on average.", "The remaining notes are on the crystal's structure and ground state.", "r²SCAN can choose the wrong magnetic order, or give one to a crystal that really has none."], "caution": "Some of these results are doubtful; see the notes after them.", "structure": {"cell": {"a": 6.2, "c": 9.403}, "sites": [["Cs", "4d", 0, 0.5, 0.25], ["Ag", "2a", 0, 0, 0], ["Cd", "2b", 0, 0, 0.5], ["F", "4e", 0, 0, 0.2713], ["F", "8h", 0.2414, 0.2414, 0]], "relaxed_in": "r²SCAN", "starting_structure": "a calculated one from the Alexandria database"}, "values": {"refractive_index_at_long_wavelengths": 1.7, "electronic_permittivity": 2.9, "refractive_index_at_589_nm": 1.81, "refractive_index_at_589_nm_by_polarisation": {"across c": 1.89, "along c": 1.65}, "birefringence_at_long_wavelengths": 0.16, "birefringence_at_589_nm": 0.253, "abbe_number": null, "onset_of_direct_absorption_at_1_per_μm_eV": 2.57, "onset_above_band_gap_eV": 0.17, "onset_of_direct_absorption_at_10_per_μm_eV": 2.74, "direct_absorption_at_589_nm_per_μm": 0, "efficiency_of_an_ideal_solar_cell_0.5_μm_thick_by_direct_absorption_percent": 10.1}, "ground_state": {"method": "r²SCAN", "program": "dft", "energy_above_hull_meV_per_atom": 24, "magnetic_order": "antiferromagnetic"}, "notes_on_the_results": {"notes": ["Every transition is moved up by 1.57 eV, which makes the least direct gap 2.57 eV, as in HSE06. The band gap in HSE06 is 2.39 eV, and without phonons nothing is absorbed between the two.", "The transition across r²SCAN's least direct gap is weak: its Kane energy 2|p|²/m is 0.02 eV, as a mean over polarisations (0.03 across c and 0.00 along c). No transition at that point up to 3.0 eV higher has a mean Kane energy of 1 eV.", "The polarisations' onsets lie close together: their spread, from where one reaches 1 per μm to where all do, is 0.04 eV.", "Up to 10 eV, the mean ε₂, smoothed by 0.1 eV, has peaks of 1.5 at 3.2 eV, 1.2 at 4.6 eV, 0.49 at 6.3 eV and 0.87 at 8.2 eV.", "The mean index rises by 0.2749 from 656 to 486 nm, for an Abbe number of 2.9, which doesn't count, since the crystal absorbs at or near those wavelengths.", "Sunlight (AM1.5G) offers 7.6 mA/cm² above the band gap of 2.39 eV, of which a film 500 nm thick on a mirror, with no reflection at its front, absorbs 5.3 by direct transitions. With only the radiative loss of a perfect absorber with that gap, a film's efficiency would be 10.1%. That is as uncertain as the absorption near the edge.", "The shift exceeds the gap that it corrects, so the strength of the absorption near the edge is uncertain. Where that absorption is strong, the index is uncertain too, even at long wavelengths. In a magnet one shift for all transitions is crude, and those within an ion's own shell, which colour many such crystals, are missing.", "The order of its spins splits polarisations that the given structure makes alike, so the spread of the onsets is unsure, and the birefringence may owe something to that order.", "The remaining notes are on the crystal's structure and ground state.", "Without a U, the gap in r²SCAN of a compound with moments on an open d shell can be several times too narrow."]}, "run_times": {"this_property": ["HSE06 single point with band energies (20 atoms, 32 k-points, bands at 2 k-points, spin-polarised): 78 s on 16 vCPUs (Intel Xeon).", "r²SCAN single point with independent-particle optics (20 atoms, 108 k-points, 171 bands, k·p interpolation between the k-points, spin-polarised): 55 s on 16 vCPUs (AMD EPYC).", "r²SCAN single point with independent-particle optics (20 atoms, 108 k-points, 1 k-point for the optics, 28 empty bands, spin-polarised): 32 s on 16 vCPUs (Intel Xeon).", "Together these used 44 vCPU-minutes."]}}